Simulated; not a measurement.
{"formula": "Ag6BiF12", "space_group": "P-1", "property": "relaxed structure and formation energy", "method": {"name": "r²SCAN", "program": "dft", "known_error": "On oxides and halides in our tests, it missed measured formation enthalpies by 0.07 eV per atom and volumes by 1% on average. Its competing phases and elements may have used any of our builds. Put on one zero, their energies agreed within 0.13 meV per atom in nine of ten, but about one magnetic run in fifty ended in another state."}, "notes": ["A learned potential took the relaxation's first steps, and DFT finished it. No distortion of lower symmetry was looked for, except any that an order of spins or orbitals brings, so the crystal may be unstable against one.", "The values with spin–orbit coupling rest on a further run, with no atom moved and the spins started along c. All the others leave it out. In our tests on four compounds of Pb, formation energies lay 0.12 eV per atom below measured enthalpies on average without the coupling, and 0.03 below with it.", "The hull is built from a list of measured and predicted phases of these elements, in the same method. Most of those were relaxed by a learned potential and then loosely by DFT, which in a few left the potential's cell as it was.", "In our tests the cohesive energies of 22 transition metals missed by 0.4 eV per atom on average, and a compound carries its elements' errors in proportion.", "Without spin–orbit coupling, which lowers free atoms of Tl, Pb, Bi and Po, the cohesive energy is too high.", "A label such as Ag1 counts that element's sites, in the structure's order.", "The formation energy is relative to fcc Ag, rhombohedral Bi and F₂ molecules.", "Its gap is called direct or indirect in the zone of the magnetic cell, which is twice as large as the crystal's primitive cell and folds its bands.", "r²SCAN can choose the wrong magnetic order, or give one to a crystal that really has none."], "caution": "Some of these results are doubtful; see the notes after them.", "values": {"formation_energy_eV_per_atom": -1.523, "energy_above_hull_meV_per_atom": 30, "cohesive_energy_eV_per_atom": 3.1, "band_gap_eV": 0.26, "gap_is_direct": false, "least_direct_gap_eV": 0.28, "density_g_per_cm3": 6.17, "volume_Å3_per_atom": 15.35, "magnetic_order": "antiferromagnetic", "kind_of_order_is_decided_in_this_method": false, "net_moment_μB_per_formula_unit": 0.0, "formation_energy_with_spin_orbit_eV_per_atom": -1.492, "band_gap_with_spin_orbit_eV": 0.25, "dimensions_of_bonding": 3, "is_polar": false, "nearest_neighbours_Å": {"Ag–F": 2.08, "Bi–F": 2.19}, "neighbours": {"Ag1": "7 F at 2.13 to 2.68 Å", "Ag2": "5 F (2 at 2.12, 2 at 2.14 and 1 at 2.39 Å) [distorted AgF₅ square pyramid]", "Ag3": "6 F at 2.29 to 2.61 Å", "Ag4": "7 F (4 at 2.08 to 2.22 and 3 at 2.66 to 2.73 Å) [1 more F at 3.21 Å]", "Ag5": "6 F at 2.30 to 2.55 Å [1 more F at 2.94 Å]", "Ag6": "7 F at 2.25 to 2.68 Å", "Bi": "7 F at 2.19 to 2.54 Å", "F1 and F8": "4 Ag (3 at 2.11 to 2.33 and 1 at 2.68 Å)", "F2": "4 Ag at 2.13 to 2.39 Å", "F3": "4 Ag (1 at 2.08 and 3 at 2.39 to 2.66 Å)", "F4": "3 Ag (1 at 2.14, 1 at 2.38 and 1 at 2.61 Å) and 1 Bi at 2.44 Å", "F5": "2 Ag at 2.12 and 2.25 Å (147° apart) and 1 Bi at 2.54 Å", "F6": "1 Bi at 2.19 Å and 2 Ag at 2.21 and 2.69 Å", "F7": "4 Ag at 2.12 to 2.54 Å", "F9": "3 Ag (1 at 2.14, 1 at 2.53 and 1 at 2.67 Å) and 1 Bi at 2.38 Å", "F10": "3 Ag (1 at 2.17, 1 at 2.55 and 1 at 2.73 Å) and 1 Bi at 2.29 Å", "F11": "1 Bi at 2.19 Å and 2 Ag at 2.39 and 2.55 Å", "F12": "1 Bi at 2.22 Å and 3 Ag (1 at 2.37, 1 at 2.41 and 1 at 2.61 Å)"}, "shortest_distances_of_other_pairs_Å": {"Ag–Ag": 3.39, "Ag–Bi": 3.67}, "lowest_mixture_of_other_formulas": [{"formula": "Ag3F4", "space_group": "I-42d", "share_of_atoms": 0.507, "formation_energy_eV_per_atom": -1.241, "structure_is_by_analogy": true}, {"formula": "AgF2", "space_group": "Pbca", "share_of_atoms": 0.257, "formation_energy_eV_per_atom": -1.328, "structure_is_from": "the Materials Project"}, {"formula": "AgBi4F13", "space_group": "I-4", "share_of_atoms": 0.237, "formation_energy_eV_per_atom": -2.462, "structure_is_by_analogy": true}], "energy_above_that_mixture_meV_per_atom": 30}, "structure": {"cell": {"a": 6.767, "b": 8.633, "c": 10.451, "alpha": 92.17, "beta": 90.08, "gamma": 106.97}, "sites": [["Ag", "2i", 0.0819, 0.4703, 0.3295], ["Ag", "2i", 0.0925, 0.9916, 0.838], ["Ag", "2i", 0.1887, 0.4027, 0.9823], ["Ag", "2i", 0.1938, 0.8712, 0.4791], ["Ag", "2i", 0.3554, 0.298, 0.6029], ["Ag", "2i", 0.3765, 0.7844, 0.1097], ["Bi", "2i", 0.4542, 0.2133, 0.2365], ["F", "2i", 0.0744, 0.3488, 0.5089], ["F", "2i", 0.0784, 0.5604, 0.143], ["F", "2i", 0.1107, 0.026, 0.612], ["F", "2i", 0.1237, 0.2449, 0.1677], ["F", "2i", 0.1857, 0.944, 0.1808], ["F", "2i", 0.2279, 0.7083, 0.6886], ["F", "2i", 0.2842, 0.2343, 0.8362], ["F", "2i", 0.3143, 0.7211, 0.3578], ["F", "2i", 0.3676, 0.935, 0.892], ["F", "2i", 0.4171, 0.0985, 0.4324], ["F", "2i", 0.44, 0.4305, 0.3469], ["F", "2i", 0.4648, 0.6327, 0.9321]], "relaxed_in": "r²SCAN", "before_relaxation": {"source": "a calculated one from the Alexandria database", "space_group": "R-3", "cell": {"a": 10.702, "c": 9.576}, "sites": [["Ag", "18f", 0.0405, 0.2526, 0.6445], ["Bi", "3a", 0, 0, 0], ["F", "18f", 0.0063, 0.2312, 0.4045], ["F", "18f", 0.0372, 0.1903, 0.8698]]}}, "notes_on_the_results": {"notes": ["As its structure relaxed, its spins took another pattern, or gathered on other atoms, than in any order that was first compared. In most such crystals with a gap, another of our runs found a state with parallel spins that lay nearly as low, or lower. So its lead over parallel spins may not measure their coupling, and the kind of order isn't decided.", "The crystal's relaxation began in space group R-3 with 19 atoms in the primitive cell, and didn't keep that symmetry.", "Through its 5 to 7 F, each Ag shares edges with 2 to 7 Ag and 0 to 2 Bi, and corners with 3 to 7 Ag and 0 to 2 Bi. Through its 7 F, Bi shares edges with 6 Ag, and corners with 6 Ag.", "Another structure of this formula, one from Alexandria in space group R-3, lies 9 meV per atom above the crystal.", "Against the structure on which the magnetic orders were first compared, the lowest one's relaxation strains the crystal by up to 2.0% and shifts atoms by up to 1.49 Å.", "Spin–orbit coupling changes the gap by at most a third, and on average narrows the direct gaps by under a third of the least one, so the bands are taken not to be inverted by it. Its band edges weren't searched for again with spin–orbit coupling, so its gap with that may be too wide.", "Without a U, the gap in r²SCAN of a compound with moments on an open d shell can be several times too narrow."]}, "run_times": {"relaxation_and_ground_state": ["The learned potential PET-MAD, first guess at the structure, which DFT may not use (19 atoms): 18 s on 4 vCPUs (Intel Xeon).", "r²SCAN single point, 2 runs (19 atoms): 16 s (100 k-points, light settings) and 23 s (54 k-points, spin-polarised) on 4 vCPUs (AMD EPYC).", "r²SCAN single point, 27 runs (spin-polarised): from 7 s (19 atoms, 100 k-points, light settings) to 7.7 min (76 atoms, 128 k-points) on 16 vCPUs (AMD EPYC), summing to 29 min.", "r²SCAN relaxation, 6 runs (spin-polarised): from 22 s (19 atoms, 162 k-points, 7 steps) to 7.8 min (76 atoms, 45 k-points, 11 steps) on 16 vCPUs (AMD EPYC), summing to 17 min.", "r²SCAN relaxation, unconverged (76 atoms, 45 k-points, spin-polarised, 40 steps): 2.9 h on 16 vCPUs (AMD EPYC).", "r²SCAN relaxation (76 atoms, 45 k-points, spin-polarised, 23 steps): 5.2 h on 16 vCPUs (AMD EPYC).", "r²SCAN single point (19 atoms, 54 k-points, spin-polarised): 13 s on 16 vCPUs (AMD EPYC).", "r²SCAN relaxation, 2 runs (19 atoms, spin-polarised): 11 s (162 k-points, 2 steps) and 40 s (144 k-points, 11 steps) on 16 vCPUs (AMD EPYC).", "r²SCAN single point with band energies, 3 runs (76 atoms, spin-polarised): from 79 s (12 k-points, bands at 13 k-points) to 9.6 min (128 k-points, bands at 84 k-points) on 16 vCPUs (AMD EPYC), summing to 17 min.", "r²SCAN+SOC single point with band energies (76 atoms, 12 k-points, bands at 13 k-points): 2.8 h on 16 vCPUs (AMD EPYC).", "Together these used 192 vCPU-hours."]}}